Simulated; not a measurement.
{"formula": "Rb2MnI5", "space_group": "I4mm", "property": "relaxed structure and formation energy", "method": {"name": "r²SCAN+U+rVV10 (U = 1.7 eV on Mn)", "program": "dft", "known_error": "On oxides and halides with a U in our tests, it missed measured formation enthalpies by 0.03 eV per atom and volumes by 2% on average. Its competing phases and elements may have used any of our builds. Put on one zero, their energies agreed within 0.13 meV per atom in nine of ten, but about one magnetic run in fifty ended in another state."}, "notes": ["A learned potential took the relaxation's first steps, and DFT finished it. No distortion of lower symmetry was looked for, except any that an order of spins or orbitals brings, so the crystal may be unstable against one.", "The values with spin–orbit coupling rest on a further run, with no atom moved and the spins started along c. All the others leave it out.", "The hull is built from a list of measured and predicted phases of these elements, in the same method. Most of those were relaxed by a learned potential and then loosely by DFT, which in a few left the potential's cell as it was.", "The energies of the metals with a U, and of O₂, F₂ and Cl₂, each have a shift that is fitted to measured formation enthalpies.", "A label such as I1 counts that element's sites, in the structure's order.", "The formation energy is relative to bcc Rb, Mn's fitted energy and solid I₂.", "Our list of phases has no other structure of this formula, so none was compared.", "In our tests on five chlorides and bromides, the gap in r²SCAN with a U was up to 1.5 eV too narrow.", "With spin–orbit coupling a gap in r²SCAN+U+rVV10 is usually too narrow, so it needn't be nearer the real one than the gap without.", "r²SCAN+U+rVV10 can choose the wrong magnetic order, or give one to a crystal that really has none."], "caution": "Some of these results are doubtful; see the notes after them.", "structure": {"cell": {"a": 8.491, "c": 9.684}, "sites": [["Rb", "4b", 0, 0.5, 0], ["Mn", "2a", 0, 0, 0.2043], ["I", "2a", 0, 0, 0.9245], ["I", "8c", 0.2253, 0.2253, 0.253]], "relaxed_in": "r²SCAN+U+rVV10 (U = 1.7 eV on Mn)", "before_relaxation": {"source": "a calculated one from the Alexandria database", "space_group": "I4mm", "cell": {"a": 8.506, "c": 10.344}, "sites": [["Rb", "4b", 0, 0.5, 0], ["Mn", "2a", 0, 0, 0.206], ["I", "2a", 0, 0, 0.9463], ["I", "8c", 0.2215, 0.2215, 0.254]]}}, "values": {"formation_energy_eV_per_atom": -1.114, "energy_above_hull_meV_per_atom": 76, "band_gap_eV": 0.13, "gap_is_direct": false, "least_direct_gap_eV": 0.21, "density_g_per_cm3": 4.09, "volume_Å3_per_atom": 43.64, "magnetic_order": "ferromagnetic", "kind_of_order_is_decided_in_this_method": true, "net_moment_μB_per_formula_unit": 4.0, "formation_energy_with_spin_orbit_eV_per_atom": -1.105, "band_gap_with_spin_orbit_eV": 0.0, "dimensions_of_bonding": 3, "is_polar": true, "nearest_neighbours_Å": {"Mn–I": 2.71, "Rb–I": 3.85}, "neighbours": {"Rb": "10 I (4 at 3.85, 4 at 3.89 and 2 at 4.31 Å)", "Mn": "5 I (1 at 2.71 and 4 at 2.75 Å) [MnI₅ square pyramid]", "I1": "1 Mn at 2.71 Å and 4 Rb at 4.31 Å", "I2": "1 Mn at 2.75 Å and 4 Rb (2 at 3.85 and 2 at 3.89 Å)"}, "lowest_mixture_of_other_formulas": [{"formula": "Rb2MnI4", "space_group": "P2_1", "share_of_atoms": 0.656, "formation_energy_eV_per_atom": -1.347, "structure_is_by_analogy": true}, {"formula": "RbI3", "space_group": "Pnma", "share_of_atoms": 0.25, "formation_energy_eV_per_atom": -0.905, "structure_is_from": "the Materials Project"}, {"formula": "MnI2", "space_group": "P-3m1", "share_of_atoms": 0.094, "formation_energy_eV_per_atom": -0.848, "structure_is_from": "the Materials Project"}], "energy_above_that_mixture_meV_per_atom": 76}, "notes_on_the_results": {"notes": ["Occupations of the d shells' natural orbitals, out of 1 for each spin, with U = 1.7 eV on Mn: Mn, majority 1.00 × 3, 0.99, 0.88 and minority 0.20, 0.11, 0.05 × 2, 0.03.", "The electrons with a U may settle in several states, and this is the lowest that a search found in this cell.", "The band gap is indirect, from the zone-boundary point k = (0.5, 0.5, 0) to the zone-boundary point k = (0, 0, 1). Both edges of the gap belong to the majority spin. The least direct gap within one spin lies at the zone-boundary point k = (0.5, 0.5, 0). Here k is in the reciprocal axes of the conventional cell.", "With spin–orbit coupling it has no gap, as the valence and conduction bands, of both spins together, overlap by at least 0.02 eV."]}, "run_times": {"relaxation_and_ground_state": ["The learned potential PET-OMat, first guess at the structure, which DFT may not use (8 atoms): 8 s on 4 vCPUs (Intel Xeon).", "r²SCAN+U+rVV10 single point, 6 runs (spin-polarised): from 7 s (8 atoms, 16 k-points, light settings) to 79 s (32 atoms, 16 k-points, light settings) on 4 vCPUs, summing to 2.5 min.", "r²SCAN+U+rVV10 relaxation, 3 runs (spin-polarised): from 24 s (8 atoms, 75 k-points, 7 steps) to 3.2 min (32 atoms, 64 k-points, 6 steps) on 16 vCPUs, summing to 4.1 min.", "r²SCAN+U+rVV10 relaxation (8 atoms, 5×5×5 k-mesh, spin-polarised, 4 steps): 1.7 min on 4 vCPUs (Intel Xeon Platinum 8375C).", "r²SCAN+U+rVV10 single point, 2 runs (spin-polarised, light settings): 24 s (8 atoms, 75 k-points) and 40 s (16 atoms, 32 k-points) on 4 vCPUs (Intel Xeon).", "r²SCAN+U+rVV10 single point (16 atoms, 32 k-points, spin-polarised, light settings): 20 s on 16 vCPUs (Intel Xeon).", "r²SCAN+U+rVV10 relaxation, 2 runs (16 atoms, spin-polarised): 33 s (75 k-points, 2 steps) and 36 s (32 k-points, 7 steps) on 16 vCPUs (Intel Xeon).", "r²SCAN+U+rVV10 search for the lowest filling of the orbitals (8 atoms, 2×2×2 k-mesh, spin-polarised, light settings): 14 s on 4 vCPUs (AMD EPYC).", "r²SCAN+U+rVV10 single point with band energies, 2 runs (8 atoms, 256 k-points, spin-polarised): 62 s (bands at 59 k-points) and 98 s (bands at 34 k-points) on 4 vCPUs.", "r²SCAN+U+rVV10 single point with band energies (8 atoms, 32 k-points, bands at 12 k-points, spin-polarised): 4 s on one H100 GPU.", "r²SCAN+U+rVV10+SOC single point with band energies (8 atoms, 32 k-points, bands at 12 k-points): 51 s on 16 vCPUs (AMD EPYC).", "Together these used 2.3 vCPU-hours and 4 s of an H100."]}}